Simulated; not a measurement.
{"formula": "Sr", "space_group": "Fm-3m", "property": "relaxed structure and ground state", "method": {"name": "vdW-DF2", "program": "VASP 6.6.1", "in_general": "The crystal is relaxed with density functional theory in VASP, a plane-wave PAW code, using vdW-DF2, a nonlocal van der Waals functional, with spin. DFT starts from a learned potential's guess (PET-MAD or PET-OMat) where that lies near the starting structure, and from the starting structure too where the guess goes far. A few collinear magnetic orders are tried wherever a moment survives, and the relaxation keeps the starting symmetry unless such an order lowers it. All this is at 0 K, for perfectly ordered crystals, without zero-point energy, spin–orbit coupling or a Hubbard U. VASP gives the energies, forces and stresses, and our own optimiser moves the atoms and the cell, with the stress corrected for the finite cutoff."}, "structure": {"cell": {"a": 6.017}, "sites": [["Sr", "4a", 0, 0, 0]], "relaxed_in": "vdW-DF2", "starting_structure": "a measured one from the Crystallography Open Database", "before_relaxation": {"space_group": "Fm-3m", "cell": {"a": 6.085}, "sites": [["Sr", "4a", 0, 0, 0]]}}, "values": {"volume_Å3_per_atom": 54.46, "density_g_per_cm3": 2.67, "formation_energy_eV_per_atom": 0.0, "band_gap_eV": 0.0, "magnetic_order": "none"}, "measured": ["Measured at an unlisted temperature: a = 6.085 Å (Wyckoff, Crystal Structures, volume 1, 1963; COD 9008484). The relaxed volume is 3.3% smaller."], "notes_on_the_results": {"notes": ["Relaxed Sr: space group Fm-3m, 1 atom in the primitive cell, 54.46 Å³ per atom, 2.67 g/cm³", "Neighbours: Sr has 12 Sr at 4.25 Å [cuboctahedron].", "Formation energy: 0.000 eV per atom, from fcc Sr (space group Fm-3m).", "Magnetism: no moments survive from a start with parallel spins. The first, coarse run had moments, which died in the relaxation.", "Band gap (vdW-DF2): none, or under 0.05 eV, as the valence and conduction bands touch or nearly do. They are at most 0.01 eV apart, and the search goes no further. The density of states at the Fermi level, averaged over about 0.1 eV, is 0.84 per eV per atom."]}, "run_times": {"this_calculation": ["VASP, vdW-DF2 single point (1 atom, 4×4×4 k-mesh, spin-polarised, light settings): 15 s on 16 vCPUs (Intel Xeon).", "The learned potential PET-OMat, finite-difference Hessian to precondition DFT's relaxation, 4 runs (1 atom): 8 to 11 s each on 4 vCPUs, summing to 38 s.", "VASP, vdW-DF2 relaxation, 4 runs (1 atom): from 35 s (7×7×7 k-mesh, 3 steps) to 2.5 min (9×9×9 k-mesh, spin-polarised, 5 steps) on 16 vCPUs, summing to 6.1 min.", "VASP, vdW-DF2 single point with band energies (1 atom, 9×9×9 k-mesh, bands at 123 k-points): 32 s on 16 vCPUs (AMD EPYC).", "Together these used 1.9 vCPU-hours."]}}